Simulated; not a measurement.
{"formula": "OsO4", "space_group": "C2/c", "property": "relaxed structure and ground state", "method": {"name": "r²SCAN+rVV10", "program": "dft", "spin_orbit_shift_from": {"band gap": "r²SCAN+rVV10+SOC", "formation energy": "r²SCAN+rVV10+SOC"}, "in_general": "The crystal is relaxed with density functional theory in a plane-wave PAW code, using r²SCAN+rVV10, with spin. That is r²SCAN, a meta-GGA functional, with the nonlocal rVV10 term for dispersion forces. DFT starts from a learned potential's guess (PET-MAD or PET-OMat) where that lies near the starting structure, and from the starting structure too where the guess goes far. A few collinear magnetic orders are tried wherever a moment survives, and the relaxation keeps the starting symmetry unless such an order lowers it. All this is at 0 K, for perfectly ordered crystals, without zero-point energy, spin–orbit coupling or a Hubbard U.", "caveats": ["An early structure has it in C2. This is the later one, in C2/c."]}, "values": {"volume_Å3_per_atom": 14.8, "density_g_per_cm3": 5.71, "formation_energy_eV_per_atom": -1.022, "cohesive_energy_eV_per_atom": 5.02, "band_gap_eV": 3.62, "least_direct_gap_eV": 3.69, "formation_energy_with_spin_orbit_eV_per_atom": -1.019, "band_gap_with_spin_orbit_eV": 3.6, "magnetic_order": "none"}, "structure": {"cell": {"a": 9.172, "b": 4.332, "c": 8.329, "beta": 116.58}, "sites": [["Os", "4e", 0, 0.2453, 0.25], ["O", "8f", 0.1186, 0.0182, 0.4267], ["O", "8f", 0.1199, 0.4722, 0.1921]], "relaxed_in": "r²SCAN+rVV10", "starting_structure": "a calculated one from the Materials Project", "before_relaxation": {"space_group": "C2/c", "cell": {"a": 9.322, "b": 4.436, "c": 8.466, "beta": 116.43}, "sites": [["Os", "4e", 0, 0.2467, 0.25], ["O", "8f", 0.1172, 0.0232, 0.4252], ["O", "8f", 0.1192, 0.47, 0.1927]]}}, "notes_on_the_results": {"notes": ["Relaxed OsO₄: space group C2/c, 10 atoms in the primitive cell, 14.80 Å³ per atom, 5.71 g/cm³", "Neighbours: Os has 4 O at 1.70 Å [OsO₄ tetrahedron]. O1 has 1 Os at 1.70 Å. O2 has 1 Os at 1.70 Å.", "The strongest bonds, judged by their lengths, form separate OsO₄ groups, and the shortest contact between those is O–O at 2.94 Å.", "Formation energy: −1.022 eV per atom, from hcp Os (space group P6_3/mmc) and O₂ molecules.", "Cohesive energy: 5.02 eV per atom, from free atoms. The elements' own are Os 8.60, O 2.85. The calculated values leave out spin–orbit coupling, which lowers the cohesive energy of this crystal by 0.07 eV per atom, to 4.95. That estimate combines the change in its formation energy with those in the elements' own cohesive energies.", "Magnetism: no moments survive from a start with parallel spins.", "Band gap (r²SCAN+rVV10): 3.62 eV, indirect, from the zone-boundary point k = (0.5, 0.5, −0.5) to the zone-boundary point k = (1, 0, 0). The least direct gap is 3.69 eV, at the zone-boundary point k = (1, 0, 0). Here k is in the reciprocal axes of the conventional cell.", "Band gap in r²SCAN+rVV10, with spin–orbit coupling: 3.60 eV, against 3.62 eV without it. With it the least direct gap is 3.68 eV.", "In r²SCAN+rVV10 the coupling raises the formation energy by 0.003 eV per atom, to −1.019."]}, "run_times": {"this_calculation": ["r²SCAN+rVV10 single point, 2 runs (10 atoms): 4 s (60 k-points) and 9 s (64 k-points, spin-polarised) on 4 vCPUs (Intel Xeon).", "r²SCAN+rVV10 relaxation, 2 runs (10 atoms): 6 s (288 k-points, 2 steps) and 9 s (64 k-points, 8 steps) on 16 vCPUs.", "r²SCAN+rVV10 single point with band energies (10 atoms, 64 k-points, bands at 131 k-points): 7 s on 16 vCPUs (Intel Xeon).", "r²SCAN+rVV10 single point with band energies, 2 runs (10 atoms, 64 k-points): 6 s (bands at 30 k-points) and 7 s (bands at 38 k-points) on 4 vCPUs (Intel Xeon).", "r²SCAN+rVV10+SOC single point with band energies (10 atoms, 60 k-points, bands at 13 k-points): 5 s on 16 vCPUs (AMD EPYC).", "Together these used 8.9 vCPU-minutes."]}}